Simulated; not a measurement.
{"material": "Na(110) on VN(001) (rock salt structure)", "family": "metal films on conducting carbides and nitrides", "design": {"metal": "Na(110)", "substrate": "VN(001)"}, "interface": "Na(110) on VN(001) (rock salt structure)", "metal_structure": "bcc", "model": "A clean film on a clean face, at 0 K. It is strained to a common cell with at least six of its atoms to a layer, and never to a smaller one or a multiple of that, even where the two lattices match, so it usually meets the face at many different sites. The work of adhesion is the work to part them, or twice the metal's surface energy if that is less. The contact angle follows from it by the Young–Dupré equation.", "method": "r²SCAN+rVV10 with PAW at 450 eV, in the DFT code. The learned potential PET-MAD searched for the face's reconstruction and the film's placing, and DFT relaxed the lowest that it found, with the ceramic's lower half held and the film's outer layers rigid. There is no dipole correction. Each material's crystal and surface energy, and an insulator's band edges, were calculated once beforehand, and aren't among this design's timed runs.", "check_against_measurements": {"summary": "The work of adhesion was compared with published wetting, mostly read at second hand (Samsonov 1980, Xiao 1996, Nicholas 1998, Frage 2002, and others). Nearly all is of liquid drops, whose works were divided by 0.78, the median ratio of the liquids' measured tensions to the calculated surface energies. Only six pairs on these crystals were scored, too few for a verdict. Changes between Ag, Cu, Co and Ni on TiN were 0.89 J/m² off, against 1.68 for predicting none. The one change of substrate was 2.7 J/m² off, against a single doubtful angle for Co on ZrN, so the least change is supported only for a change of metal. On TiN and TiC, Ag, Cu, Co and Sn came out 0.5 to 1.2 J/m² too high. Pairs that reacted in the laboratory or were disputed were left out, though some are allowed here, such as Co on TiC. The angle was not scored, and the height is unchecked. Those six are all on the rock salt structure. Two that were found later, Cu on Mo₂C and Ag on Ti₂SnC, were missed by 0.1 and 0.2 J/m². The second was calculated to wet fully, so its value is just twice silver's surface energy. The other structures are unchecked, as are films of Sb, Bi and compounds.", "properties": {"work of adhesion": {"bar": "missed, with an error in a change of 1.30 J/m² where at most 0.45 was allowed, on 4 independent changes where 8 were needed", "least_change_taken_as_resolved": "1.5 J/m²"}}}, "work_of_adhesion_J_per_m2": 0.53, "work_to_part_J_per_m2": 0.9, "work_to_part_before_sides_relax_J_per_m2": 0.96, "work_to_part_by_PET_MAD_J_per_m2": 0.69, "given_back_as_sides_relax_J_per_m2": {"film": 0.01, "ceramic": 0.05}, "contact_angle_degrees": 0, "metal_surface_energy_J_per_m2": 0.26, "ceramic_surface_energy_mean_of_both_faces_J_per_m2": 1.33, "first_layer_above_highest_ceramic_atom_angstrom": 2.34, "first_layer_to_nearest_ceramic_atom": {"Na–V": {"least_angstrom": 3.04, "mean_angstrom": 3.2, "film_atoms": 7, "film_atoms_near_the_least": 7, "near_means_within_angstrom": 0.35}, "Na–N": {"least_angstrom": 2.43, "mean_angstrom": 2.51, "film_atoms": 7, "film_atoms_near_the_least": 7, "near_means_within_angstrom": 0.35}}, "in_the_top_angstrom_of_a_cell_of_the_bare_face": "1 N and 1 V", "area_angstrom2": 83.8, "film_principal_strains": [-0.0178, -0.0277], "angle_as_laid_between_film_shortest_in_plane_bond_and_face_shortest_repeat_degrees": 35.5, "k_mesh": [5, 2, 1], "structure_relaxed_by_PET_MAD": {"cell_angstrom": [[-5.788, 0.0, 0.0], [-2.894, -14.47, 0.0], [0.0, 0.0, 28.938]], "elements": ["V", "V", "V", "V", "V", "V", "V", "V", "V", "V", "N", "N", "N", "N", "N", "N", "N", "N", "N", "N", "V", "V", "V", "V", "V", "V", "V", "V", "V", "V", "N", "N", "N", "N", "N", "N", "N", "N", "N", "N", "V", "V", "V", "V", "V", "V", "V", "V", "V", "V", "N", "N", "N", "N", "N", "N", "N", "N", "N", "N", "V", "V", "V", "V", "V", "V", "V", "V", "V", "V", "N", "N", "N", "N", "N", "N", "N", "N", "N", "N", "Na", "Na", "Na", "Na", "Na", "Na", "Na", "Na", "Na", "Na", "Na", "Na", "Na", "Na", "Na", "Na", "Na", "Na", "Na", "Na", "Na", "Na", "Na", "Na", "Na", "Na", "Na", "Na"], "positions_angstrom": [[-4.327, -10.131, 5.735], [-4.327, -7.237, 5.735], [-4.327, -4.343, 5.735], [-4.327, -1.449, 5.735], [-7.221, -10.131, 5.735], [-7.221, -7.237, 5.735], [-1.433, -4.343, 5.735], [-1.433, -1.449, 5.735], [-4.327, -13.025, 5.735], [-7.221, -13.025, 5.735], [-5.777, -8.683, 5.5], [-5.777, -5.789, 5.5], [-5.777, -2.895, 5.5], [-5.777, -0.001, 5.5], [-2.883, -8.683, 5.5], [-2.883, -5.789, 5.5], [-2.883, -2.895, 5.5], [-2.883, -0.001, 5.5], [-5.777, -11.577, 5.5], [-2.883, -11.577, 5.5], [-5.788, -11.576, 7.63], [-5.788, -8.682, 7.63], [-5.788, -5.788, 7.63], [-5.788, -2.894, 7.63], [-2.894, -11.576, 7.63], [-2.894, -8.682, 7.63], [-2.894, -5.788, 7.63], [-2.894, -2.894, 7.63], [-2.894, 0.0, 7.63], [0.0, 0.0, 7.63], [-4.341, -10.129, 7.63], [-4.341, -7.235, 7.63], [-4.341, -4.341, 7.63], [-4.341, -1.447, 7.63], [-7.235, -10.129, 7.63], [-1.447, -7.235, 7.63], [-1.447, -4.341, 7.63], [-1.447, -1.447, 7.63], [-4.341, -13.023, 7.63], [-7.235, -13.023, 7.63], [-4.39, -10.071, 9.88], [-4.379, -7.286, 9.88], [-4.282, -4.278, 9.899], [-4.365, -1.515, 9.873], [-7.192, -10.198, 9.904], [-1.434, -7.186, 9.879], [-1.504, -4.39, 9.875], [-1.403, -1.399, 9.878], [-4.305, -13.062, 9.881], [-7.252, -12.942, 9.874], [-5.839, -8.682, 9.7], [-5.761, -5.755, 9.711], [-5.812, -2.931, 9.702], [0.054, 0.006, 9.704], [-2.871, -8.693, 9.715], [-2.938, -5.81, 9.704], [-2.854, -2.865, 9.698], [-2.915, 0.003, 9.713], [-5.748, -11.594, 9.697], [-2.922, -11.536, 9.701], [-5.701, -11.653, 11.644], [-5.721, -8.622, 11.663], [-5.868, -5.849, 11.643], [-5.86, -2.833, 11.632], [-2.967, -11.636, 11.635], [-2.978, -8.612, 11.64], [-2.828, -5.851, 11.652], [-2.806, -2.82, 11.64], [-5.826, -14.47, 11.632], [-8.635, -14.474, 11.647], [-4.338, -10.132, 11.937], [-4.348, -7.184, 11.988], [-4.338, -4.324, 11.84], [-4.334, -1.464, 11.938], [-7.237, -10.144, 11.84], [-7.243, -7.281, 11.985], [-1.446, -4.336, 11.936], [-1.438, -1.397, 11.987], [-4.332, -13.075, 11.986], [-7.229, -13.007, 11.937], [-10.16, -2.001, 14.412], [-7.279, -4.198, 14.412], [-10.167, -6.358, 14.43], [-7.272, -8.124, 14.425], [-10.174, -10.282, 14.409], [-7.272, -12.514, 14.414], [-7.261, -0.057, 14.398], [-4.435, -0.018, 17.475], [-7.329, -2.085, 17.445], [-10.224, -4.155, 17.417], [-7.333, -6.211, 17.485], [-10.226, -8.286, 17.484], [-7.33, -10.344, 17.412], [-10.222, -12.422, 17.427], [-10.251, -2.082, 20.462], [-7.357, -4.149, 20.462], [-10.251, -6.216, 20.462], [-7.357, -8.283, 20.462], [-10.251, -10.35, 20.462], [-7.357, -12.418, 20.462], [-7.357, -0.015, 20.462], [-4.463, -0.015, 23.438], [-7.357, -2.082, 23.438], [-10.251, -4.149, 23.438], [-7.357, -6.216, 23.438], [-10.251, -8.283, 23.438], [-7.357, -10.35, 23.438], [-10.251, -12.418, 23.438]]}, "structure_relaxed_by_DFT": {"cell_angstrom": [[-5.788, 0.0, 0.0], [-2.894, -14.47, 0.0], [0.0, 0.0, 28.938]], "elements": ["V", "V", "V", "V", "V", "V", "V", "V", "V", "V", "N", "N", "N", "N", "N", "N", "N", "N", "N", "N", "V", "V", "V", "V", "V", "V", "V", "V", "V", "V", "N", "N", "N", "N", "N", "N", "N", "N", "N", "N", "V", "V", "V", "V", "V", "V", "V", "V", "V", "V", "N", "N", "N", "N", "N", "N", "N", "N", "N", "N", "V", "V", "V", "V", "V", "V", "V", "V", "V", "V", "N", "N", "N", "N", "N", "N", "N", "N", "N", "N", "Na", "Na", "Na", "Na", "Na", "Na", "Na", "Na", "Na", "Na", "Na", "Na", "Na", "Na", "Na", "Na", "Na", "Na", "Na", "Na", "Na", "Na", "Na", "Na", "Na", "Na", "Na", "Na"], "positions_angstrom": [[-4.327, -10.131, 5.735], [-4.327, -7.237, 5.735], [-4.327, -4.343, 5.735], [-4.327, -1.449, 5.735], [-7.221, -10.131, 5.735], [-7.221, -7.237, 5.735], [-1.433, -4.343, 5.735], [-1.433, -1.449, 5.735], [-4.327, -13.025, 5.735], [-7.221, -13.025, 5.735], [-5.777, -8.683, 5.5], [-5.777, -5.789, 5.5], [-5.777, -2.895, 5.5], [-5.777, -0.001, 5.5], [-2.883, -8.683, 5.5], [-2.883, -5.789, 5.5], [-2.883, -2.895, 5.5], [-2.883, -0.001, 5.5], [-5.777, -11.577, 5.5], [-2.883, -11.577, 5.5], [-5.788, -11.576, 7.63], [-5.788, -8.682, 7.63], [-5.788, -5.788, 7.63], [-5.788, -2.894, 7.63], [-2.894, -11.576, 7.63], [-2.894, -8.682, 7.63], [-2.894, -5.788, 7.63], [-2.894, -2.894, 7.63], [-2.894, 0.0, 7.63], [0.0, 0.0, 7.63], [-4.341, -10.129, 7.63], [-4.341, -7.235, 7.63], [-4.341, -4.341, 7.63], [-4.341, -1.447, 7.63], [-7.235, -10.129, 7.63], [-1.447, -7.235, 7.63], [-1.447, -4.341, 7.63], [-1.447, -1.447, 7.63], [-4.341, -13.023, 7.63], [-7.235, -13.023, 7.63], [-4.338, -10.13, 9.814], [-4.337, -7.22, 9.799], [-4.304, -4.336, 9.806], [-4.4, -1.489, 9.791], [-7.217, -10.129, 9.8], [-1.446, -7.249, 9.795], [-1.493, -4.351, 9.813], [-1.386, -1.409, 9.792], [-4.358, -13.056, 9.802], [-7.195, -12.989, 9.806], [-5.78, -8.677, 9.711], [-5.787, -5.776, 9.714], [-5.806, -2.938, 9.708], [0.027, 0.036, 9.706], [-2.89, -8.689, 9.708], [-2.897, -5.803, 9.706], [-2.881, -2.863, 9.71], [-2.907, -0.029, 9.704], [-5.769, -11.568, 9.709], [-2.896, -11.578, 9.716], [-5.779, -11.587, 11.631], [-5.675, -8.705, 11.626], [-5.868, -5.75, 11.621], [-5.81, -2.925, 11.623], [-2.923, -11.527, 11.628], [-2.995, -8.723, 11.62], [-2.793, -5.746, 11.629], [-2.856, -2.94, 11.62], [-5.906, -14.448, 11.61], [-8.544, -14.462, 11.619], [-4.357, -10.174, 11.956], [-4.335, -7.178, 11.878], [-4.335, -4.361, 11.9], [-4.331, -1.513, 11.889], [-7.235, -10.103, 11.884], [-7.229, -7.283, 11.867], [-1.435, -4.309, 11.966], [-1.442, -1.408, 11.849], [-4.336, -13.066, 11.875], [-7.243, -12.952, 11.922], [-10.133, -1.952, 14.311], [-7.239, -4.184, 14.396], [-10.131, -6.352, 14.26], [-7.244, -8.146, 14.246], [-10.156, -10.308, 14.384], [-7.255, -12.541, 14.343], [-7.24, -0.037, 14.212], [-4.397, -0.018, 17.319], [-7.288, -2.055, 17.279], [-10.18, -4.155, 17.241], [-7.289, -6.232, 17.312], [-10.185, -8.266, 17.31], [-7.29, -10.334, 17.246], [-10.185, -12.442, 17.273], [-10.226, -2.078, 20.297], [-7.332, -4.146, 20.297], [-10.226, -6.213, 20.297], [-7.332, -8.28, 20.297], [-10.226, -10.347, 20.297], [-7.332, -12.414, 20.297], [-7.332, -0.011, 20.297], [-4.438, -0.011, 23.274], [-7.332, -2.078, 23.274], [-10.226, -4.146, 23.274], [-7.332, -6.213, 23.274], [-10.226, -8.28, 23.274], [-7.332, -10.347, 23.274], [-10.226, -12.414, 23.274]]}, "work_of_adhesion_is_capped": "The calculated work to part is larger than the metal's own work of cohesion, so the work of adhesion is the latter. The work to part is the interface's, and a margin of under about 0.1 J/m² doesn't settle which would break first.", "run_times": ["search of a film's placings with PET-MAD (108 atoms): 97 s on 16 vCPUs (AMD EPYC).", "r²SCAN+rVV10 relaxation of a slab, 5 runs (28 to 108 atoms): 21 to 913 s each on 16 vCPUs (AMD EPYC, Intel Xeon)."]}